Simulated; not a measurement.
{"formula": "KSbO3", "space_group": "Pn-3", "property": "refractive index and optical absorption", "method": {"name": "r²SCAN by independent particles, moved to HSE06's gap, without excitons, local fields, phonons or spin–orbit coupling", "program": "dft", "known_error": "In our tests on 54 crystals with direct gaps over 1.2 eV, it missed the refractive index measured below the gap by 3% on average, while Abbe numbers were about a quarter too high, and absorption near the edge was often only half the measured."}, "notes": ["If p, d or f levels of Sb form a band edge, spin–orbit coupling mixes them, which can brighten a weak or forbidden transition, though not one that parity forbids.", "The onsets share the error of HSE06's gap. In our tests on 31 oxides and halides of Zn, Cd, Ga, In, Ge, Sn or Sb, HSE06's gap was nearly always narrower than the measured one, by 0.55 eV on average.", "The remaining notes are on the crystal's structure and ground state.", "The gap in r²SCAN is typically 20 to 30% too narrow, by our tests."], "values": {"refractive_index_at_long_wavelengths": 1.76, "electronic_permittivity": 3.11, "refractive_index_at_589_nm": 1.79, "abbe_number": 38, "onset_of_direct_absorption_at_1_per_μm_eV": 4.27, "onset_above_band_gap_eV": 0.39, "onset_of_direct_absorption_at_10_per_μm_eV": 5.09, "direct_absorption_at_589_nm_per_μm": 0, "efficiency_of_an_ideal_solar_cell_0.5_μm_thick_by_direct_absorption_percent": 0.0}, "structure": {"origin_choice": 2, "cell": {"a": 9.619}, "sites": [["K", "4b", 0, 0, 0], ["K", "8e", 0.4036, 0.4036, 0.4036], ["Sb", "12g", 0.0924, 0.75, 0.25], ["O", "12f", 0.6121, 0.25, 0.25], ["O", "24h", 0.0405, 0.0944, 0.7468]], "relaxed_in": "r²SCAN", "starting_structure": "a measured one from the Crystallography Open Database"}, "ground_state": {"method": "r²SCAN", "program": "dft", "energy_above_hull_meV_per_atom": 0, "magnetic_order": "none"}, "notes_on_the_results": {"notes": ["Every transition is moved up by 1.07 eV, which makes the least direct gap 3.88 eV, as in HSE06. That is also its band gap.", "The transition across r²SCAN's least direct gap, at Γ, is forbidden or nearly so: its Kane energy 2|p|²/m is under 0.01 eV. The first transition at that point whose mean Kane energy is 1 eV or more lies 0.86 eV higher.", "Direct absorption that is under 1 per μm, but can still matter in a thick piece, begins at the least direct gap of 3.88 eV.", "Up to 11 eV, the mean ε₂, smoothed by 0.1 eV, has a peak of 4.0 at 10.7 eV."]}, "run_times": {"this_property": ["HSE06 single point (60 atoms, 2×2×2 k-mesh): 27 s on 32 vCPUs (Intel Xeon).", "r²SCAN single point with independent-particle optics (60 atoms, 3×3×3 k-mesh, 438 bands, k·p interpolation between the k-points): 3.1 min on 16 vCPUs (Intel Xeon).", "r²SCAN single point with independent-particle optics (60 atoms, 3×3×3 k-mesh, 1 k-point for the optics, 95 empty bands): 24 s on 16 vCPUs (Intel Xeon).", "Together these used 70 vCPU-minutes."]}}